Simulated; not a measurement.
{"material": "P4/mmm Ba₂Nb₅O₉(001) on Cmcm V₂B₃(010)", "family": "joints between two conductors", "design": {"substrate": "V2B3", "film": "Ba2Nb5O9", "fit": 1}, "method": "One abrupt interface between two stoichiometric slabs in vacuum, at 0 K, with the film strained to the substrate. Indices are on the axes of each space group's standard setting. Each crystal was relaxed beforehand in r²SCAN+rVV10 in VASP. The learned potential PET-MAD ranked its faces and endings, and with D3 chose the arrangement, and but for magnetic metals and some other magnets set the film's thinning and inner displacements and each slab's far face, which DFT holds as they are. r²SCAN+rVV10 in our DFT code (PAW, 480 eV, dipole correction) relaxed up to 6 Å on each side of the interface, and the same atoms of each slab alone, for up to three pairs of endings. The values are those of the pair with the highest work of separation less the cost of its two cuts, which is the potential's less what the bare slabs gain in DFT.", "check_against_measurements": {"summary": "The works were compared with published values for 30 pairs. The 6 pairs of solid elements, whose values rest on estimated surface energies, were 0.27 J/m² off (root mean square), but the 24 of a metal on a carbide, nitride or boride, mostly measured as liquid drops and then raised by 28% (the median by which the solid metals' calculated surface energies exceed their liquids' measured surface tensions), were 1.3 J/m² too high on average, and their differences hardly beat predicting none (1.15 against 1.26 J/m²). The work functions of 41 faces, nearly all of elements, were 0.31 eV off, and 0.11 eV too low on average. Works between other compounds, and the distance, are unchecked. About a fifth of the library was added after this comparison: most of its magnets, ordered alloys and semimetals, every crystal of over 24 atoms, and those with Pr, Nd or a noble gas.", "properties": {"work of separation": {"bar": "missed, with an error in a change of 1.18 J/m², against a bar of 0.45 and 1.44 for predicting no change", "least_change_taken_as_resolved": "1.45 J/m²"}, "contact potential": {"bar": "missed, with an error in a change of 0.41 eV, against a bar of 0.30 and 0.82 for predicting no change", "least_change_taken_as_resolved": "0.45 eV"}}}, "warnings": ["Nothing tests how far the two crystals would react in time, or whether this interface could be grown. Other faces, endings or oxygen contents can give very different values."], "substrate": {"formula": "V2B3", "space_group": "Cmcm", "lattice_lengths_A": [3.02, 18.328, 2.968], "face": "(010)", "cells_in_the_ending": 1, "outer_planes_before_relaxing": "V, B at 0.7 Å, B at 1.6 Å, V at 2.5 Å", "on_the_relaxed_bare_face": "each element's outermost atom lies at a depth of 0.0 Å for V and 0.6 Å for B", "bare_work_function_eV": 4.15}, "film": {"formula": "Ba2Nb5O9", "space_group": "P4/mmm", "lattice_lengths_A": [4.168, 4.168, 12.203], "face": "(001)", "cells_in_the_ending": 1, "outer_planes_before_relaxing": "NbO₂, Nb₂O at 2.1 Å", "on_the_relaxed_bare_face": "each element's outermost atom lies at a depth of 0.0 Å for O, 0.1 Å for Nb and 6.0 Å for Ba", "note": "The lattice lengths are the unstrained crystal's, and the bare levels the strained film's.", "bare_work_function_eV": 3.27}, "fit": "1 cell of Ba₂Nb₅O₉(001) on 2 of V₂B₃(010), with [010] along [101], in 17.9 Å² and 56 atoms; the film is strained by +2.5% and +0.7% in the plane and −0.9% along its normal", "values": {"work_of_separation_J_per_m2": 4.57, "shortest_distance_across_A": 1.98, "contact_potential_eV": -0.88}, "standard_errors": {}, "definitions": {"work_of_separation_J_per_m2": "The energy to part the interface into two relaxed slabs, with the film still strained.", "shortest_distance_across_A": "The shortest distance between an atom of the substrate and one of the film.", "contact_potential_eV": "The film's work function less the substrate's, on the bare faces that join."}, "search": ["the learned potential PET-MAD, with D3's dispersion, relaxed 32 placings of 2 pairs of endings, and has a work of separation of 4.70 J/m² for this one", "V₂B₃ ends, before relaxing and in one cell of its face, in V, B at 0.7 Å, B at 1.6 Å, V at 2.5 Å", "Ba₂Nb₅O₉ ends, before relaxing and in one cell of its face, in NbO₂, Nb₂O at 2.1 Å"], "other_endings": [], "bonding": "shortest distance across 1.98 Å (O–V, the film's atom first); contacts within 1.17 times their covalent radii and 0.7 Å of both atoms' shortest: O–V 11.2 per nm² at 1.98 Å, Nb–B 5.6 per nm² at 2.41 Å", "structure": {"cell_A": [[2.968, 3.02, 0.0], [-2.968, 3.02, 0.0], [0.0, 0.0, 43.2]], "symbols": "V B B V B B V B B V V B B V B B V B B V V B B V B B V B B V V B B V B B V B B V Ba O Nb O O O Ba O O Nb Nb Nb O Nb O O", "substrate_atoms": 40, "positions_from_the_learned_potential_A": [[0.74, 1.51, 7.31], [-0.74, 3.01, 7.82], [0.74, 3.02, 8.79], [-0.74, 4.53, 9.7], [0.74, 3.02, 10.52], [-0.74, 3.02, 11.38], [0.74, 1.51, 12.24], [2.23, 3.02, 13.11], [0.74, 3.02, 14.05], [-0.74, 4.53, 14.71], [0.74, 3.02, 16.35], [-0.74, 4.53, 17.01], [0.74, 1.51, 17.95], [2.23, 3.02, 18.82], [0.74, 1.51, 19.67], [-0.74, 4.53, 20.52], [-2.23, 3.02, 21.38], [-0.74, 4.53, 22.25], [0.74, 1.51, 23.19], [-0.74, 3.02, 23.82], [0.74, 4.53, 7.31], [2.23, 3.01, 7.82], [-2.23, 3.02, 8.79], [-0.74, 1.51, 9.7], [-2.23, 3.02, 10.52], [2.23, 3.02, 11.38], [0.74, 4.53, 12.24], [-0.74, 3.02, 13.11], [-2.23, 3.02, 14.05], [-0.74, 1.51, 14.71], [-2.23, 3.02, 16.35], [-0.74, 1.51, 17.01], [0.74, 4.53, 17.95], [-0.74, 3.02, 18.82], [0.74, 4.53, 19.67], [-0.74, 1.51, 20.52], [0.74, 3.02, 21.38], [-0.74, 1.51, 22.25], [0.74, 4.53, 23.15], [2.23, 3.02, 23.82], [0.74, 4.54, 35.72], [0.72, 1.5, 35.89], [0.73, 1.52, 33.93], [-0.75, 3.03, 33.95], [2.22, 3.02, 33.95], [0.73, 1.51, 31.97], [0.74, 4.54, 31.82], [-0.75, 3.02, 29.97], [2.22, 3.02, 29.96], [0.74, 1.52, 29.8], [-0.74, 3.02, 27.86], [2.22, 3.03, 27.86], [0.73, 4.53, 27.82], [0.74, 1.51, 25.56], [-0.75, 3.02, 25.77], [2.22, 3.02, 25.78]], "relaxed_positions_A": [[0.74, 1.51, 7.31], [-0.74, 3.01, 7.82], [0.74, 3.02, 8.79], [-0.74, 4.53, 9.7], [0.74, 3.02, 10.52], [-0.74, 3.02, 11.38], [0.74, 1.51, 12.24], [2.23, 3.02, 13.11], [0.74, 3.02, 14.05], [-0.74, 4.53, 14.71], [0.74, 3.02, 16.35], [-0.74, 4.53, 17.01], [0.74, 1.51, 17.95], [2.23, 3.02, 18.82], [0.74, 1.51, 19.68], [-0.74, 4.53, 20.55], [-2.23, 3.02, 21.41], [-0.74, 4.53, 22.28], [0.74, 1.51, 23.23], [-0.74, 3.02, 23.84], [0.74, 4.53, 7.31], [2.23, 3.01, 7.82], [-2.23, 3.02, 8.79], [-0.74, 1.51, 9.7], [-2.23, 3.02, 10.52], [2.23, 3.02, 11.38], [0.74, 4.53, 12.24], [-0.74, 3.02, 13.11], [-2.23, 3.02, 14.05], [-0.74, 1.51, 14.71], [-2.23, 3.02, 16.35], [-0.74, 1.51, 17.01], [0.74, 4.53, 17.95], [-0.74, 3.02, 18.82], [0.74, 4.53, 19.69], [-0.74, 1.51, 20.55], [0.74, 3.02, 21.41], [-0.74, 1.51, 22.28], [0.74, 4.53, 23.21], [2.23, 3.02, 23.84], [0.75, 4.54, 35.75], [0.73, 1.5, 35.92], [0.74, 1.51, 33.97], [-0.74, 3.02, 33.98], [2.23, 3.02, 33.98], [0.74, 1.51, 32.01], [0.75, 4.53, 31.85], [-0.74, 3.02, 30.01], [2.23, 3.02, 30.01], [0.74, 1.51, 29.83], [-0.74, 3.02, 27.91], [2.23, 3.02, 27.91], [0.74, 4.53, 27.86], [0.74, 1.51, 25.65], [-0.74, 3.02, 25.83], [2.23, 3.02, 25.83]], "largest_force_eV_per_A": 0.051}, "run_times": ["structure search with the learned potential PET-MAD and D3 (56 atoms): 120 s on 16 vCPUs (AMD EPYC).", "r²SCAN+rVV10 relaxation of a slab in our DFT code, 2 runs (16 to 56 atoms): 111 to 687 s each on 16 vCPUs (AMD EPYC).", "r²SCAN+rVV10 single point of a slab in our DFT code, 2 runs (16 to 56 atoms): 58 to 261 s each on 16 vCPUs (AMD EPYC).", "r²SCAN+rVV10 relaxation of a slab in our DFT code (40 atoms): 84 s on 16 vCPUs (Intel Xeon).", "r²SCAN+rVV10 single point of a slab in our DFT code (40 atoms): 20 s on 16 vCPUs (AMD EPYC)."]}